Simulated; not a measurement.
{"property": "capture of carriers at a defect's level", "host": "wurtzite GaN", "formula": "GaN", "space_group": "P6_3mc", "defect": "Ca on a site of Ga next to a vacancy of Ga", "symbol": "Ca_Ga–v_Ga", "level": "(0/-1)", "series": ["Capture at the levels of Ca_Ga–v_Ga in wurtzite GaN", "Capture at the (0/-1) level of Ca_Ga in wurtzite GaN, alone and with a neighbouring defect", "Capture at the (0/-1) level of v_Ga in wurtzite GaN, alone and with a neighbouring defect"], "method": "Every value is calculated by DFT, and not measured, in our plane-wave PAW DFT code. Each is under its method's name: the screened hybrid HSE06; DD-r²SCAN, which is r²SCAN with a share of 1/ε∞ = 0.184 of unscreened exact exchange; the middle-range hybrid HISS; or plain r²SCAN, whose gap is too narrow. The cell has 156 sites, on r²SCAN's lattice, with one mean-value k-point and smooth cutoffs centred on 480 eV (HSE06 and HISS) and 510 eV (DD-r²SCAN and r²SCAN). Each charge's start came from a search of many sites, shapes and spins in r²SCAN and HSE06, on an earlier build. HSE06 relaxed those starts. To find two states that a downhill path joins, one charge's structure is then given the other charge and relaxed. Each method relaxed both states at those spins, and followed each along the line through the minima, with closed shells kept unpolarised. Lower electronic states were searched for at both minima's structures, and not at the other points. The points take a looser SCF tolerance than the default, which moved a test's energy by under 0.2 meV. Where the carrier leaves its orbital on the defect, the difference of the two curves is extended as a straight line. Levels have Kumagai and Oba's correction (Phys. Rev. B 89, 195205), and count from that method's own band edges. The ions beyond the cell are added, as a second vibration that a point charge displaces, to the relaxation energies, Huang–Rhys factors, light, barriers and cross-sections. Cross-sections follow Alkauskas, Yan and Van de Walle (Phys. Rev. B 90, 075202), on each method's anharmonic curves. All take HSE06's electron–phonon coupling with the bands within 26 meV of the edge, uncorrected for the cell's charge, and a point charge's Sommerfeld factor at HSE06's harmonic mean mass. That analysis is by our own code. There is no spin–orbit coupling, dispersion term, vibrational entropy or narrowing of the gap by vibrations.", "lab_check": {"result": "This kind missed most of the marks that were set before it was compared with measurements. Only its levels passed. The figures are HSE06's, mostly for Si, Ge and GaN, and no gate oxide or silicon nitride was checked.", "levels": "Passed in HSE06 and DD-r²SCAN, and missed in the other two. 55 of 57 were found, and missed by 0.13 eV on average (10% of the gap), and by up to 0.67. DD-r²SCAN's missed by 0.13, HISS's by 0.18 and r²SCAN's by 0.28. Differences within a host missed by 0.14 eV, which is 90% of their mean size, though those over 0.2 eV had the right sign in 93% of pairs. The only three in oxides (Ga₂O₃ and ZnO) were all about 0.4 eV too shallow (34 to 71% of their depth). HSE06's gaps of GaN and AlN are 8% too narrow, and the other hybrids' 5 to 16% too wide. Oxides' gaps may be further off.", "relaxation_energies": "Missed. 20 were too large by 0.17 eV on average (53% of the measured mean), as an offset and not a factor, and the other hybrids' were larger still. In GaN about 0.07 eV of that comes from how the measured ones are defined. Changes within a host were good to 28%, and those over 0.1 eV had the right sign in 96% of pairs. Ten phonon energies were 37% too low, largely as they leave out the ions beyond the cell.", "light": "Missed. All 16 energies were too low, by 0.45 eV on average (17%; DD-r²SCAN's missed by 12% and HISS's by 11%) and by up to 1.3 in ZnO, though changes over 0.2 eV within a host all had the right sign. Ten widths in GaN were within 11% on average, but their order was unreliable.", "cross_sections": "Missed badly. 30 of 44 got a value. The 16 that release under three times their relaxation energy were off by a median factor of 10, and by up to 10⁵. The other 14 were off by a median factor of about 6,000, and by up to 10¹⁰ or more, nearly all too low, as were all 7 at attractive centres.", "barriers": "Missed. The cross-sections' own had a value for only 11, which missed by 0.02 eV on average, or as much as their size. Of the 16 classical barriers on the curves, 8 were under 0.1 eV, and the rest were 0.12 to 2.3 eV. So a high barrier or a small cross-section here doesn't show that the real capture is slow."}, "known_error": "A random sample, of 69 levels of 25 defects, was repeated in HSE06 in a cell about twice as large, at one k-point. In gaps over 2 eV the levels moved by 0.3% of the gap on average, the relaxation energies by 1.5% of their mean and the barriers by 5% of theirs. In narrower gaps those were 1.3%, 7% and 27%, the last mostly in a few cases. Cross-sections typically moved under twofold, but at worst by over 10⁵ (in Ge). By the later, fuller set of those repeats, about one in nine distances between the minima, and one in seven Huang–Rhys factors, moved by 10% or more. Searching 26 crossings in all coordinates changed their barriers by about 20% of their mean, and lowered 5 by over 0.1 eV. In a small cell, VASP's HSE06 repeated 172 sums of the two relaxation energies to 0.3% of their mean in the wider gaps, and to 0.5% in the narrower. In one more it ended in another electronic state, and was 55% higher. A barrier that rests on an extended curve is rough. Searching 61 defects again, with three times the random moves, found a lower state at 7 of their 183 stable charges (4%).", "definitions": "Q is the mass-weighted distance along the straight line from the higher charge's minimum (x = 0) to the lower's (x = 1). A charge's relaxation energy is its energy at the other's structure above its own minimum. Its phonon energy is from the cell's curvature along Q about that minimum, and its Huang–Rhys factor counts the phonons in its relaxation. A barrier on the curves is the least classical energy at which the two states meet, with the carrier at its band's edge. Tunnelling or a crossing off the line can make a real activation energy far lower, and a repulsive centre's field adds to it. Marcus's is (released − λ)²/4λ, for the mean relaxation energy λ, where the two are within twofold. A capture is inverted if it releases more than the final charge's relaxation energy. Light's energies are vertical ones, between the level and that band's edge. They're given where they lie in the gap and both charges keep the carrier on the defect, and don't show that it glows. A width is at half height, for a Gaussian. It takes one vibration along the line for all those in the cell, and so is narrower than they would give wherever soft and stiff ones both take part. A cross-section is for direct capture by many phonons alone, into one final structure, and is the coefficient over √(3kT/m), with the density-of-states mass. It leaves out capture through excited or hydrogen-like states, other vibrations, Auger capture and light, so a real one can be far larger. The carrier is taken to be in its band, though many oxides trap holes by themselves. A host's atom between the sites, with an empty site beside it, has sometimes just swung aside by about 1 Å, with its bonds whole. A small v is a vacancy.", "notes_with_values_in_HSE06_unless_they_name_another_method": ["Some of these results are doubtful; see the notes after them."], "band_gap_eV": {"HSE06": 3.21, "DD-r²SCAN": 3.69, "HISS": 4.06, "r²SCAN": 2.36}, "level_above_valence_band_eV": {"HSE06": 1.73, "DD-r²SCAN": 1.86, "HISS": 2.05, "r²SCAN": 1.15}, "distance_between_the_minima_u½Å": {"HSE06": 2.21, "DD-r²SCAN": 2.19, "HISS": 2.21, "r²SCAN": 2.13}, "longest_move_of_an_atom_Å": {"HSE06": 0.13, "DD-r²SCAN": 0.13, "HISS": 0.13, "r²SCAN": 0.12}, "part_of_each_relaxation_energy_from_ions_beyond_the_cell_eV": 0.14, "states": [{"charge": 0, "net_spin_μB": 0, "structure_in_HSE06": "One N lies between the sites, with 1 N at 1.23 Å, 2 Ga at 2.16 Å and 1 Ca at 2.54 Å. One N lies between the sites, with 1 N at 1.23 Å and 2 Ga at 2.09 to 2.10 Å. One Ca lies 0.53 Å from a 4-fold site of Ga, with 4 N at 2.23 to 2.54 Å. A 4-fold site of N is empty, 1.08 Å from the N, 2.25 Å from the N and 1.49 Å from the Ca. A 4-fold site of Ga is empty, 1.72 Å from the N, 1.72 Å from the N and 2.67 Å from the Ca. A 4-fold site of N is empty, 2.27 Å from the N, 1.10 Å from the N and 4.38 Å from the Ca.", "relaxation_energy_eV": {"HSE06": 0.98, "DD-r²SCAN": 1.0, "HISS": 1.11, "r²SCAN": 0.75}, "phonon_energy_meV": {"HSE06": 40, "DD-r²SCAN": 41, "HISS": 43, "r²SCAN": 38}, "Huang_Rhys_factor": {"HSE06": 22.0, "DD-r²SCAN": 22.0, "HISS": 24.0, "r²SCAN": 17.0}}, {"charge": -1, "net_spin_μB": 1, "structure_in_HSE06": "One N lies between the sites, with 1 N at 1.35 Å, 2 Ga at 2.04 Å and 1 Ca at 2.43 Å. One N lies between the sites, with 1 N at 1.35 Å and 2 Ga at 1.99 Å. One Ca lies 0.58 Å from a 4-fold site of Ga, with 4 N at 2.24 to 2.43 Å. A 4-fold site of N is empty, 1.00 Å from the N, 2.30 Å from the N and 1.47 Å from the Ca. A 4-fold site of Ga is empty, 1.68 Å from the N, 1.68 Å from the N and 2.61 Å from the Ca. A 4-fold site of N is empty, 2.31 Å from the N, 1.02 Å from the N and 4.33 Å from the Ca.", "relaxation_energy_eV": {"HSE06": 1.0, "DD-r²SCAN": 1.03, "HISS": 1.11, "r²SCAN": 0.89}, "phonon_energy_meV": {"HSE06": 38, "DD-r²SCAN": 39, "HISS": 40, "r²SCAN": 37}, "Huang_Rhys_factor": {"HSE06": 24.0, "DD-r²SCAN": 24.0, "HISS": 25.0, "r²SCAN": 22.0}}], "electron_capture": {"reaction": "Ca_Ga–v_Ga(0) + e⁻ → Ca_Ga–v_Ga(-1)", "centre": "neutral", "energy_released_eV": {"HSE06": 1.48, "DD-r²SCAN": 1.83, "HISS": 2.01, "r²SCAN": 1.21}, "barrier_rests_on_an_extended_curve_in": "HISS", "barrier_on_the_curves_eV": {"HSE06": 0.07, "r²SCAN": 0.03}, "Marcus's_barrier_eV": {"HSE06": 0.06, "DD-r²SCAN": 0.17, "HISS": 0.18, "r²SCAN": 0.05}, "emitted_light_eV": {"HSE06": 0.49, "DD-r²SCAN": 0.81, "HISS": 0.9, "r²SCAN": 0.33}, "its_width_at_0_K_eV": {"DD-r²SCAN": 0.51, "HISS": 0.53}, "absorbed_light_that_frees_the_carrier_eV": {"HSE06": 2.46, "DD-r²SCAN": 2.83, "HISS": 3.12, "r²SCAN": 1.96}, "direct_multiphonon_cross_section_at_300_K_cm²": {"HSE06": 1.9e-15, "DD-r²SCAN": 1.3e-16, "HISS": 7.2e-17, "r²SCAN": 4.2e-15}, "its_range_among_the_hybrids_in_decades": 1.4, "in_HSE06": {"coupling_eV_per_u½Å": 0.041, "coupling_taken_at": "Ca_Ga–v_Ga(-1)", "Sommerfeld_factor_at_300_K": 1.0, "coefficient_at_300_K_cm³_per_s": 4.9e-08, "cross_section_cm²": {"150 K": 1.8e-15, "450 K": 2.1e-15}, "its_activation_energy_near_300_K_eV": 0.01}}, "hole_capture": {"reaction": "Ca_Ga–v_Ga(-1) + h⁺ → Ca_Ga–v_Ga(0)", "centre": "attractive", "energy_released_eV": {"HSE06": 1.73, "DD-r²SCAN": 1.86, "HISS": 2.05, "r²SCAN": 1.15}, "barrier_rests_on_an_extended_curve_in": "HSE06, DD-r²SCAN and HISS", "barrier_on_the_curves_eV": {"DD-r²SCAN": "0.2 to 0.3, by where the extension begins"}, "Marcus's_barrier_eV": {"HSE06": 0.14, "DD-r²SCAN": 0.18, "HISS": 0.2, "r²SCAN": 0.03}, "emitted_light_eV": {"HSE06": 0.75, "DD-r²SCAN": 0.86, "HISS": 0.93, "r²SCAN": 0.41}, "its_width_at_0_K_eV": {"HSE06": 0.48, "DD-r²SCAN": 0.48, "HISS": 0.52}, "absorbed_light_that_frees_the_carrier_eV": {"HSE06": 2.73, "DD-r²SCAN": 2.89, "HISS": 3.16, "r²SCAN": 2.04}, "doubts_on_the_cross_section": "An attractive centre often captures much faster through its hydrogen-like states.", "direct_multiphonon_cross_section_at_300_K_cm²": {"HSE06": 2.6e-16, "HISS": 5.8e-17, "r²SCAN": 1.5e-15}, "its_range_among_the_hybrids_in_decades": 0.7, "in_HSE06": {"coupling_eV_per_u½Å": 0.0085, "coupling_taken_at": "Ca_Ga–v_Ga(0)", "Sommerfeld_factor_at_300_K": 12.0, "coefficient_at_300_K_cm³_per_s": 2.6e-09, "cross_section_cm²": {"150 K": 2.1e-16, "450 K": 3.8e-16}, "its_activation_energy_near_300_K_eV": 0.02}}, "agreement_between_methods": {"the_level_lies": {"in the gap's upper half": "HSE06, DD-r²SCAN and HISS", "in the gap's lower half": "r²SCAN"}, "the_lower_barrier_on_the_curves_is": {"the electron's": "HSE06 and r²SCAN", "neither, within 0.05 eV or both too high": "HISS"}, "the_electron's_capture_is": {"inverted": "HSE06, DD-r²SCAN, HISS and r²SCAN"}, "the_hole's_capture_is": {"inverted": "HSE06, DD-r²SCAN, HISS and r²SCAN"}, "range_of_λ_among_the_hybrids_as_percent_of_its_mean": 12}, "atoms_in_HSE06": {"orbital_that_takes_the_carrier": "By Löwdin's projections at x = 0.5 and one k-point, which can make like atoms differ, it has 40% on N2 (mostly p) and 38% on N1 (mostly p), and 2% on the half of the atoms that is furthest from the defect.", "bonds_and_near_distances_that_change_most_Å_from_0_to_-1": ["N1–N2 1.226 → 1.351", "N1–Ga4 2.157 → 2.037", "Ga3–N1 2.155 → 2.038", "N1–Ca1 2.539 → 2.428", "N2–Ga2 2.099 → 1.990", "Ga1–N2 2.090 → 1.991", "N4–N3 3.376 → 3.429"], "shortest_distances_between_a_vacancy's_neighbours_Å": ["N–N 1.23 → 1.35 (3.18 in the perfect crystal)", "N–N 3.28 → 3.28 (3.18 in the perfect crystal)", "N–N 3.29 → 3.30 (3.18 in the perfect crystal)", "N–N 3.30 → 3.30 (3.18 in the perfect crystal)", "N–N 3.32 → 3.33 (3.18 in the perfect crystal)", "N–N 3.38 → 3.43 (3.18 in the perfect crystal)"], "columns": "atom | place at x = 0, in Å from the defect's middle | move to x = 1, in Å | moments at x = 0 and 1, in μB | Bader charges likewise", "nearest_atoms": ["Ca1 | -0.50 -2.27 0.45 | 0.04 0.04 0.01 | 0.00 0.03 | 1.51 1.51", "N1 | -0.56 0.12 -0.40 | 0.00 -0.07 0.04 | 0.00 0.35 | -0.63 -0.91", "N2 | 0.04 1.19 -0.40 | 0.07 0.04 0.05 | 0.00 0.43 | -0.56 -0.83", "N3 | 0.82 0.00 2.58 | 0.01 -0.01 0.04 | 0.00 0.00 | -1.67 -1.67", "N4 | 2.52 -1.00 -0.16 | 0.03 -0.02 0.00 | 0.00 0.00 | -1.68 -1.67", "Ga1 | 0.86 1.75 -2.24 | -0.04 -0.01 0.10 | 0.00 0.02 | 1.66 1.67", "Ga2 | -0.91 2.77 0.60 | 0.05 -0.06 -0.05 | 0.00 0.02 | 1.65 1.66", "Ga3 | -0.65 -0.83 -2.33 | -0.02 0.06 0.12 | 0.00 0.02 | 1.62 1.63", "Ga4 | -2.47 0.21 0.61 | 0.09 -0.01 -0.06 | 0.00 0.02 | 1.61 1.62", "N5 | 1.05 -3.75 -0.16 | 0.01 -0.01 0.00 | 0.00 0.00 | -1.73 -1.74", "N6 | -0.72 -2.72 2.65 | 0.00 0.00 0.01 | 0.00 0.00 | -1.73 -1.74", "Ga5 | 2.78 2.92 0.68 | -0.04 -0.04 -0.02 | 0.00 0.01 | 1.60 1.60", "N7 | -2.35 -3.63 -0.12 | 0.01 0.01 0.00 | 0.00 0.00 | -1.73 -1.73"]}, "curves_in_HSE06": {"columns": "x | Q in u½Å | the cell's energy in eV above its own minimum, of Ca_Ga–v_Ga(0) | of Ca_Ga–v_Ga(-1). Brackets mark a point that the curve leaves out, as one charge's electrons are changing their state there or before it, and a dash one that wasn't obtained.", "points": ["-1.51 | -3.34 | 2.633 | –", "-1.14 | -2.53 | 1.425 | –", "-0.78 | -1.71 | 0.620 | (2.566)", "-0.40 | -0.87 | 0.153 | 1.657", "0.00 | 0.00 | 0.000 | 0.854", "0.25 | 0.55 | 0.057 | 0.480", "0.50 | 1.11 | 0.221 | 0.213", "0.75 | 1.66 | 0.484 | 0.053", "1.00 | 2.21 | 0.835 | 0.000", "1.41 | 3.11 | (1.511) | 0.140", "1.84 | 4.08 | (2.284) | 0.601", "2.29 | 5.06 | (3.125) | 1.401", "2.75 | 6.08 | – | 2.383"]}, "host_crystal": {"primitive_cell_Å": ["3.1839 0.0000 0.0000", "-1.5920 2.7574 0.0000", "0.0000 0.0000 5.1846"], "supercell_matrix": [[3, -1, 1], [-2, -3, 2], [1, -2, -2]], "nearest_image_Å": 12.6, "means_over_directions_in_r²SCAN": {"optical_permittivity": 5.43, "static_permittivity": 9.95, "mean_longitudinal_optical_phonon_meV": 91}, "masses_of_one_band_and_valley_in_HSE06": {"electron": {"density_of_states": 0.2, "harmonic_mean": 0.2}, "hole": {"density_of_states": 1.4, "harmonic_mean": 0.51}}}, "notes_on_the_results": {"notes_with_values_in_HSE06_unless_they_name_another_method": ["At the other charge's structure Ca_Ga–v_Ga(0) has a lower electronic state than the one whose values are given: by 0.13 eV in DD-r²SCAN (net spin 0 μB), 0.10 eV in HISS (net spin 2 μB) and 0.12 eV in r²SCAN (net spin 0 μB).", "In DD-r²SCAN the range of the hole's barrier includes an extension from a point at which two orbitals seem to mix, which tends to be too high."]}, "run_times": ["HSE06 relaxation and search for lower electronic states in our DFT code, 3 runs (155 atoms): 21 to 24 s each on one H100.", "HSE06 in our DFT code: both charges' relaxations, the points of both curves, and the searches for lower electronic states (155 atoms): 192 s on one H100.", "HSE06 relaxation of the perfect supercell, and band edges in the primitive cell, in our DFT code (156 atoms): 19 s on one H200.", "HSE06 electron–phonon couplings with the band edges in our DFT code (155 atoms): 120 s on one H100.", "DD-r²SCAN in our DFT code: both charges' relaxations, the points of both curves, and the searches for lower electronic states (155 atoms): 276 s on one H100.", "DD-r²SCAN relaxation of the perfect supercell, and band edges in the primitive cell, in our DFT code (156 atoms): 17 s on one H200.", "HISS in our DFT code: both charges' relaxations, the points of both curves, and the searches for lower electronic states (155 atoms): 307 s on one H100.", "HISS relaxation of the perfect supercell, and band edges in the primitive cell, in our DFT code (156 atoms): 28 s on one H200.", "r²SCAN in our DFT code: both charges' relaxations, the points of both curves, and the searches for lower electronic states (155 atoms): 1,069 s on 32 vCPUs (Intel Xeon).", "r²SCAN relaxation of the perfect supercell, and band edges in the primitive cell, in our DFT code (156 atoms): 12 s on one H200."]}